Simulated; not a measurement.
{"series": "H, at the vacancy that O233 leaves in a stack of orthorhombic HfO₂(100) on amorphous SiO₂, and in stacks of the same bonding, by the share of Zr among Hf and Zr", "what_changes": "the share of Zr among Hf and Zr", "about": "These values are gathered from the members' own records, and the series may have further members that aren't given here. A pair of members is compared in the methods that have both. The methods disagree on it if two put it in opposite orders, each by more than any stated margin, and it's otherwise too close to tell if one is within that margin. Signs are counted likewise. A percentage is null where the mean size is within the margin. Agreement between methods doesn't show that they're right.", "quantities": [{"quantity": "the binding energy against the free atoms or radicals, in eV, with the Fermi level at mid-gap in the material that each member names", "methods_and_checks": [{"for": ["0%: a vacancy of O, with orthorhombic HfO₂"], "about": "Plane-wave PAW DFT, with waves that fade out about a cutoff of 510 eV and end at 561, the one k-point (¼, ¼, ¼) and 0.01 eV of Gaussian smearing. The meta-GGA r²SCAN and the screened hybrid HSE06 each relaxed all the atoms, at a fixed lattice. The learned potential PET-MAD proposed the forms. Each defect is in its lowest held charge, and a group such as OH is whole unless a note says otherwise. A layer's band edges are calculated apart, in the same functional on a k-mesh, and lined up by the potential at its inner atoms. They are the bulk material's, and lack a thin layer's confinement, though a monolayer's are those of the lone sheet. A crystal's have r²SCAN's shift from spin–orbit coupling, which nothing else has, and a glass's lie in the tails of its bands. Against 10 measured activation energies of H₂'s reaction with dangling bonds and of the H's loss, with zero-point terms, HSE06 was 0.35 eV off on average (16% of their size). That missed our marks, but beat predicting no change between like cases. The others' mean misses were: HISS 0.36 eV (17%), r²SCAN 0.39 eV (18%). At the Si and Ge of a channel, its barriers counted from H₂ in the gas were on average 0.33 eV too low (21%), and its energies to free an H atom 0.48 eV too high (18%). Some of the measured barriers count from H₂ dissolved in the oxide, which could move that first error by 0.1 eV (6%) either way. Those are all in Si, SiGe, SiC or SiO₂, and no other material's, passivant's or step's energy was checked. r²SCAN's anharmonic X–H stretches were on average 2.6% from 12 measured ones, some of them on free surfaces. That failed our check, as it did no better between like cases than predicting no change. Against 10 measured levels of dangling bonds at Si and SiC under SiO₂, HSE06 was 0.58 eV off on average (28% of the gap). That failed our check, as it did no better between like cases than predicting no change. On Si its +1/0 levels were on average 0.31 eV too low (28%), and its 0/−1 levels 0.13 eV too high (12%). On SiC those of a C adatom over a second-layer C, which may not be the measured centre, were 2.01 eV too high (62%). Against 46 measured levels of main-group defects in bulk crystals, placed in the middle of such stacks' channels, HSE06 gave a value for 43, and was 0.13 eV off on average (7% of the gap). That missed our marks, but beat predicting no change between like cases. Against 24 measured levels of transition metals placed likewise, HSE06 was 0.18 eV off on average (13% of the gap). That passed our check. Against 9 measured levels in insulators, which are less surely assigned, HSE06 gave a value for 7, and was 0.54 eV off on average (8% of the insulator's calculated gap), mostly too low. That missed our marks, but beat predicting no change between like cases. Against 36 measured valence offsets at insulators, HSE06 was 0.73 eV off on average (36% of their size), mostly too low. That missed our marks, but beat predicting no change between like cases. HSE06's isotropic hyperfine couplings were a median of 22% from 9 measured ones. That missed our marks, but beat predicting no change between like cases. For orthorhombic HfO₂(100) on amorphous SiO₂, the HSE06 barrier for holes from orthorhombic HfO₂ into amorphous SiO₂, as a mean over its interfaces, is 0.52 eV (52%) under the median of 2 laboratories' measurements."}, {"for": ["50%: a vacancy of O, with orthorhombic Hf₀.₅Zr₀.₅O₂"], "about": "Plane-wave PAW DFT, with waves that fade out about a cutoff of 510 eV and end at 561, the one k-point (¼, ¼, ¼) and 0.01 eV of Gaussian smearing. The meta-GGA r²SCAN and the screened hybrid HSE06 each relaxed all the atoms, at a fixed lattice. The learned potential PET-MAD proposed the forms. Each defect is in its lowest held charge, and a group such as OH is whole unless a note says otherwise. A layer's band edges are calculated apart, in the same functional on a k-mesh, and lined up by the potential at its inner atoms. They are the bulk material's, and lack a thin layer's confinement, though a monolayer's are those of the lone sheet. A crystal's have r²SCAN's shift from spin–orbit coupling, which nothing else has, and a glass's lie in the tails of its bands. Against 10 measured activation energies of H₂'s reaction with dangling bonds and of the H's loss, with zero-point terms, HSE06 was 0.35 eV off on average (16% of their size). That missed our marks, but beat predicting no change between like cases. The others' mean misses were: HISS 0.36 eV (17%), r²SCAN 0.39 eV (18%). At the Si and Ge of a channel, its barriers counted from H₂ in the gas were on average 0.33 eV too low (21%), and its energies to free an H atom 0.48 eV too high (18%). Some of the measured barriers count from H₂ dissolved in the oxide, which could move that first error by 0.1 eV (6%) either way. Those are all in Si, SiGe, SiC or SiO₂, and no other material's, passivant's or step's energy was checked. r²SCAN's anharmonic X–H stretches were on average 2.6% from 12 measured ones, some of them on free surfaces. That failed our check, as it did no better between like cases than predicting no change. Against 10 measured levels of dangling bonds at Si and SiC under SiO₂, HSE06 was 0.58 eV off on average (28% of the gap). That failed our check, as it did no better between like cases than predicting no change. On Si its +1/0 levels were on average 0.31 eV too low (28%), and its 0/−1 levels 0.13 eV too high (12%). On SiC those of a C adatom over a second-layer C, which may not be the measured centre, were 2.01 eV too high (62%). Against 46 measured levels of main-group defects in bulk crystals, placed in the middle of such stacks' channels, HSE06 gave a value for 43, and was 0.13 eV off on average (7% of the gap). That missed our marks, but beat predicting no change between like cases. Against 24 measured levels of transition metals placed likewise, HSE06 was 0.18 eV off on average (13% of the gap). That passed our check. Against 9 measured levels in insulators, which are less surely assigned, HSE06 gave a value for 7, and was 0.54 eV off on average (8% of the insulator's calculated gap), mostly too low. That missed our marks, but beat predicting no change between like cases. Against 36 measured valence offsets at insulators, HSE06 was 0.73 eV off on average (36% of their size), mostly too low. That missed our marks, but beat predicting no change between like cases. HSE06's isotropic hyperfine couplings were a median of 22% from 9 measured ones. That missed our marks, but beat predicting no change between like cases."}], "members": [{"member": "0%: a vacancy of O, with orthorhombic HfO₂", "note": "At mid-gap HSE06 has the charge +2 when bare, and +3 with the passivant. In HSE06's charge +3 the passivant has left the vacancy's neighbours, and bonds only to O243. That charge's energies and levels are those of the open vacancy with the passivant beside it. In HSE06's charge +2 the passivant has left the vacancy's neighbours, and bonds only to O225. That charge's energies and levels are those of the open vacancy with the passivant beside it. In HSE06's charge 0 the passivant has left the vacancy's neighbours, and bonds only to O135. That charge's energies and levels are those of the open vacancy with the passivant beside it. Bare: In HSE06 these atoms have left their sites in the clean stack, by up to 1.6 Å: in charge +1, Si169. The energies and levels of such a charge include that rearrangement. With the passivant: In HSE06 these atoms have left their sites in the clean stack, by up to 2.0 Å: in charge −1, H262. The energies and levels of such a charge include that rearrangement.", "HSE06": 2.82, "HISS": 3.08}, {"member": "50%: a vacancy of O, with orthorhombic Hf₀.₅Zr₀.₅O₂", "note": "At mid-gap HSE06 has the charge +2 when bare, and +3 with the passivant. In HSE06's charge +3 the passivant has left the vacancy's neighbours, and bonds only to O199. That charge's energies and levels are those of the open vacancy with the passivant beside it. With the passivant: In HSE06 these atoms have left their sites in the clean stack, by up to 2.0 Å: in charge −1, H262. The energies and levels of such a charge include that rearrangement. With the passivant: In HSE06's charge +3 the stack has rebonded well beyond the defect, and an atom over 5 Å away has moved by over 1 Å. Its energy and levels include that rearrangement."}]}, {"quantity": "the energy that passivation takes up, in eV, with atoms exchanged with their elements and the Fermi level at mid-gap in the material that each member names", "methods_and_checks": [{"for": ["0%: a vacancy of O, with orthorhombic HfO₂"], "about": "Plane-wave PAW DFT, with waves that fade out about a cutoff of 510 eV and end at 561, the one k-point (¼, ¼, ¼) and 0.01 eV of Gaussian smearing. The meta-GGA r²SCAN and the screened hybrid HSE06 each relaxed all the atoms, at a fixed lattice. The learned potential PET-MAD proposed the forms. Each defect is in its lowest held charge, and a group such as OH is whole unless a note says otherwise. A layer's band edges are calculated apart, in the same functional on a k-mesh, and lined up by the potential at its inner atoms. They are the bulk material's, and lack a thin layer's confinement, though a monolayer's are those of the lone sheet. A crystal's have r²SCAN's shift from spin–orbit coupling, which nothing else has, and a glass's lie in the tails of its bands. Against 10 measured activation energies of H₂'s reaction with dangling bonds and of the H's loss, with zero-point terms, HSE06 was 0.35 eV off on average (16% of their size). That missed our marks, but beat predicting no change between like cases. The others' mean misses were: HISS 0.36 eV (17%), r²SCAN 0.39 eV (18%). At the Si and Ge of a channel, its barriers counted from H₂ in the gas were on average 0.33 eV too low (21%), and its energies to free an H atom 0.48 eV too high (18%). Some of the measured barriers count from H₂ dissolved in the oxide, which could move that first error by 0.1 eV (6%) either way. Those are all in Si, SiGe, SiC or SiO₂, and no other material's, passivant's or step's energy was checked. r²SCAN's anharmonic X–H stretches were on average 2.6% from 12 measured ones, some of them on free surfaces. That failed our check, as it did no better between like cases than predicting no change. Against 10 measured levels of dangling bonds at Si and SiC under SiO₂, HSE06 was 0.58 eV off on average (28% of the gap). That failed our check, as it did no better between like cases than predicting no change. On Si its +1/0 levels were on average 0.31 eV too low (28%), and its 0/−1 levels 0.13 eV too high (12%). On SiC those of a C adatom over a second-layer C, which may not be the measured centre, were 2.01 eV too high (62%). Against 46 measured levels of main-group defects in bulk crystals, placed in the middle of such stacks' channels, HSE06 gave a value for 43, and was 0.13 eV off on average (7% of the gap). That missed our marks, but beat predicting no change between like cases. Against 24 measured levels of transition metals placed likewise, HSE06 was 0.18 eV off on average (13% of the gap). That passed our check. Against 9 measured levels in insulators, which are less surely assigned, HSE06 gave a value for 7, and was 0.54 eV off on average (8% of the insulator's calculated gap), mostly too low. That missed our marks, but beat predicting no change between like cases. Against 36 measured valence offsets at insulators, HSE06 was 0.73 eV off on average (36% of their size), mostly too low. That missed our marks, but beat predicting no change between like cases. HSE06's isotropic hyperfine couplings were a median of 22% from 9 measured ones. That missed our marks, but beat predicting no change between like cases. For orthorhombic HfO₂(100) on amorphous SiO₂, the HSE06 barrier for holes from orthorhombic HfO₂ into amorphous SiO₂, as a mean over its interfaces, is 0.52 eV (52%) under the median of 2 laboratories' measurements."}, {"for": ["50%: a vacancy of O, with orthorhombic Hf₀.₅Zr₀.₅O₂"], "about": "Plane-wave PAW DFT, with waves that fade out about a cutoff of 510 eV and end at 561, the one k-point (¼, ¼, ¼) and 0.01 eV of Gaussian smearing. The meta-GGA r²SCAN and the screened hybrid HSE06 each relaxed all the atoms, at a fixed lattice. The learned potential PET-MAD proposed the forms. Each defect is in its lowest held charge, and a group such as OH is whole unless a note says otherwise. A layer's band edges are calculated apart, in the same functional on a k-mesh, and lined up by the potential at its inner atoms. They are the bulk material's, and lack a thin layer's confinement, though a monolayer's are those of the lone sheet. A crystal's have r²SCAN's shift from spin–orbit coupling, which nothing else has, and a glass's lie in the tails of its bands. Against 10 measured activation energies of H₂'s reaction with dangling bonds and of the H's loss, with zero-point terms, HSE06 was 0.35 eV off on average (16% of their size). That missed our marks, but beat predicting no change between like cases. The others' mean misses were: HISS 0.36 eV (17%), r²SCAN 0.39 eV (18%). At the Si and Ge of a channel, its barriers counted from H₂ in the gas were on average 0.33 eV too low (21%), and its energies to free an H atom 0.48 eV too high (18%). Some of the measured barriers count from H₂ dissolved in the oxide, which could move that first error by 0.1 eV (6%) either way. Those are all in Si, SiGe, SiC or SiO₂, and no other material's, passivant's or step's energy was checked. r²SCAN's anharmonic X–H stretches were on average 2.6% from 12 measured ones, some of them on free surfaces. That failed our check, as it did no better between like cases than predicting no change. Against 10 measured levels of dangling bonds at Si and SiC under SiO₂, HSE06 was 0.58 eV off on average (28% of the gap). That failed our check, as it did no better between like cases than predicting no change. On Si its +1/0 levels were on average 0.31 eV too low (28%), and its 0/−1 levels 0.13 eV too high (12%). On SiC those of a C adatom over a second-layer C, which may not be the measured centre, were 2.01 eV too high (62%). Against 46 measured levels of main-group defects in bulk crystals, placed in the middle of such stacks' channels, HSE06 gave a value for 43, and was 0.13 eV off on average (7% of the gap). That missed our marks, but beat predicting no change between like cases. Against 24 measured levels of transition metals placed likewise, HSE06 was 0.18 eV off on average (13% of the gap). That passed our check. Against 9 measured levels in insulators, which are less surely assigned, HSE06 gave a value for 7, and was 0.54 eV off on average (8% of the insulator's calculated gap), mostly too low. That missed our marks, but beat predicting no change between like cases. Against 36 measured valence offsets at insulators, HSE06 was 0.73 eV off on average (36% of their size), mostly too low. That missed our marks, but beat predicting no change between like cases. HSE06's isotropic hyperfine couplings were a median of 22% from 9 measured ones. That missed our marks, but beat predicting no change between like cases."}], "members": [{"member": "0%: a vacancy of O, with orthorhombic HfO₂", "note": "At mid-gap HSE06 has the charge +2 when bare, and +3 with the passivant. In HSE06's charge +3 the passivant has left the vacancy's neighbours, and bonds only to O243. That charge's energies and levels are those of the open vacancy with the passivant beside it. In HSE06's charge +2 the passivant has left the vacancy's neighbours, and bonds only to O225. That charge's energies and levels are those of the open vacancy with the passivant beside it. In HSE06's charge 0 the passivant has left the vacancy's neighbours, and bonds only to O135. That charge's energies and levels are those of the open vacancy with the passivant beside it. Bare: In HSE06 these atoms have left their sites in the clean stack, by up to 1.6 Å: in charge +1, Si169. The energies and levels of such a charge include that rearrangement. With the passivant: In HSE06 these atoms have left their sites in the clean stack, by up to 2.0 Å: in charge −1, H262. The energies and levels of such a charge include that rearrangement."}, {"member": "50%: a vacancy of O, with orthorhombic Hf₀.₅Zr₀.₅O₂", "note": "At mid-gap HSE06 has the charge +2 when bare, and +3 with the passivant. In HSE06's charge +3 the passivant has left the vacancy's neighbours, and bonds only to O199. That charge's energies and levels are those of the open vacancy with the passivant beside it. With the passivant: In HSE06 these atoms have left their sites in the clean stack, by up to 2.0 Å: in charge −1, H262. The energies and levels of such a charge include that rearrangement. With the passivant: In HSE06's charge +3 the stack has rebonded well beyond the defect, and an atom over 5 Å away has moved by over 1 Å. Its energy and levels include that rearrangement."}]}, {"quantity": "the level +3/+1 with the passivant, in eV over the valence edge of the material that each member names", "methods_and_checks": [{"for": ["0%: a vacancy of O, with orthorhombic HfO₂"], "about": "Plane-wave PAW DFT, with waves that fade out about a cutoff of 510 eV and end at 561, the one k-point (¼, ¼, ¼) and 0.01 eV of Gaussian smearing. The meta-GGA r²SCAN and the screened hybrid HSE06 each relaxed all the atoms, at a fixed lattice. The learned potential PET-MAD proposed the forms. Each defect is in its lowest held charge, and a group such as OH is whole unless a note says otherwise. A layer's band edges are calculated apart, in the same functional on a k-mesh, and lined up by the potential at its inner atoms. They are the bulk material's, and lack a thin layer's confinement, though a monolayer's are those of the lone sheet. A crystal's have r²SCAN's shift from spin–orbit coupling, which nothing else has, and a glass's lie in the tails of its bands. Against 10 measured activation energies of H₂'s reaction with dangling bonds and of the H's loss, with zero-point terms, HSE06 was 0.35 eV off on average (16% of their size). That missed our marks, but beat predicting no change between like cases. The others' mean misses were: HISS 0.36 eV (17%), r²SCAN 0.39 eV (18%). At the Si and Ge of a channel, its barriers counted from H₂ in the gas were on average 0.33 eV too low (21%), and its energies to free an H atom 0.48 eV too high (18%). Some of the measured barriers count from H₂ dissolved in the oxide, which could move that first error by 0.1 eV (6%) either way. Those are all in Si, SiGe, SiC or SiO₂, and no other material's, passivant's or step's energy was checked. r²SCAN's anharmonic X–H stretches were on average 2.6% from 12 measured ones, some of them on free surfaces. That failed our check, as it did no better between like cases than predicting no change. Against 10 measured levels of dangling bonds at Si and SiC under SiO₂, HSE06 was 0.58 eV off on average (28% of the gap). That failed our check, as it did no better between like cases than predicting no change. On Si its +1/0 levels were on average 0.31 eV too low (28%), and its 0/−1 levels 0.13 eV too high (12%). On SiC those of a C adatom over a second-layer C, which may not be the measured centre, were 2.01 eV too high (62%). Against 46 measured levels of main-group defects in bulk crystals, placed in the middle of such stacks' channels, HSE06 gave a value for 43, and was 0.13 eV off on average (7% of the gap). That missed our marks, but beat predicting no change between like cases. Against 24 measured levels of transition metals placed likewise, HSE06 was 0.18 eV off on average (13% of the gap). That passed our check. Against 9 measured levels in insulators, which are less surely assigned, HSE06 gave a value for 7, and was 0.54 eV off on average (8% of the insulator's calculated gap), mostly too low. That missed our marks, but beat predicting no change between like cases. Against 36 measured valence offsets at insulators, HSE06 was 0.73 eV off on average (36% of their size), mostly too low. That missed our marks, but beat predicting no change between like cases. HSE06's isotropic hyperfine couplings were a median of 22% from 9 measured ones. That missed our marks, but beat predicting no change between like cases. For orthorhombic HfO₂(100) on amorphous SiO₂, the HSE06 barrier for holes from orthorhombic HfO₂ into amorphous SiO₂, as a mean over its interfaces, is 0.52 eV (52%) under the median of 2 laboratories' measurements."}, {"for": ["50%: a vacancy of O, with orthorhombic Hf₀.₅Zr₀.₅O₂"], "about": "Plane-wave PAW DFT, with waves that fade out about a cutoff of 510 eV and end at 561, the one k-point (¼, ¼, ¼) and 0.01 eV of Gaussian smearing. The meta-GGA r²SCAN and the screened hybrid HSE06 each relaxed all the atoms, at a fixed lattice. The learned potential PET-MAD proposed the forms. Each defect is in its lowest held charge, and a group such as OH is whole unless a note says otherwise. A layer's band edges are calculated apart, in the same functional on a k-mesh, and lined up by the potential at its inner atoms. They are the bulk material's, and lack a thin layer's confinement, though a monolayer's are those of the lone sheet. A crystal's have r²SCAN's shift from spin–orbit coupling, which nothing else has, and a glass's lie in the tails of its bands. Against 10 measured activation energies of H₂'s reaction with dangling bonds and of the H's loss, with zero-point terms, HSE06 was 0.35 eV off on average (16% of their size). That missed our marks, but beat predicting no change between like cases. The others' mean misses were: HISS 0.36 eV (17%), r²SCAN 0.39 eV (18%). At the Si and Ge of a channel, its barriers counted from H₂ in the gas were on average 0.33 eV too low (21%), and its energies to free an H atom 0.48 eV too high (18%). Some of the measured barriers count from H₂ dissolved in the oxide, which could move that first error by 0.1 eV (6%) either way. Those are all in Si, SiGe, SiC or SiO₂, and no other material's, passivant's or step's energy was checked. r²SCAN's anharmonic X–H stretches were on average 2.6% from 12 measured ones, some of them on free surfaces. That failed our check, as it did no better between like cases than predicting no change. Against 10 measured levels of dangling bonds at Si and SiC under SiO₂, HSE06 was 0.58 eV off on average (28% of the gap). That failed our check, as it did no better between like cases than predicting no change. On Si its +1/0 levels were on average 0.31 eV too low (28%), and its 0/−1 levels 0.13 eV too high (12%). On SiC those of a C adatom over a second-layer C, which may not be the measured centre, were 2.01 eV too high (62%). Against 46 measured levels of main-group defects in bulk crystals, placed in the middle of such stacks' channels, HSE06 gave a value for 43, and was 0.13 eV off on average (7% of the gap). That missed our marks, but beat predicting no change between like cases. Against 24 measured levels of transition metals placed likewise, HSE06 was 0.18 eV off on average (13% of the gap). That passed our check. Against 9 measured levels in insulators, which are less surely assigned, HSE06 gave a value for 7, and was 0.54 eV off on average (8% of the insulator's calculated gap), mostly too low. That missed our marks, but beat predicting no change between like cases. Against 36 measured valence offsets at insulators, HSE06 was 0.73 eV off on average (36% of their size), mostly too low. That missed our marks, but beat predicting no change between like cases. HSE06's isotropic hyperfine couplings were a median of 22% from 9 measured ones. That missed our marks, but beat predicting no change between like cases."}], "members": [{"member": "0%: a vacancy of O, with orthorhombic HfO₂", "note": "In HSE06's charge +3 the passivant has left the vacancy's neighbours, and bonds only to O243. That charge's energies and levels are those of the open vacancy with the passivant beside it. In HSE06's charge +2 the passivant has left the vacancy's neighbours, and bonds only to O225. That charge's energies and levels are those of the open vacancy with the passivant beside it. In HSE06's charge 0 the passivant has left the vacancy's neighbours, and bonds only to O135. That charge's energies and levels are those of the open vacancy with the passivant beside it. Bare: In HSE06 these atoms have left their sites in the clean stack, by up to 1.6 Å: in charge +1, Si169. The energies and levels of such a charge include that rearrangement. With the passivant: In HSE06 these atoms have left their sites in the clean stack, by up to 2.0 Å: in charge −1, H262. The energies and levels of such a charge include that rearrangement.", "HSE06": 3.42, "HISS": 4.04, "TASK": 2.84, "r²SCAN": 2.58}, {"member": "50%: a vacancy of O, with orthorhombic Hf₀.₅Zr₀.₅O₂", "note": "In HSE06's charge +3 the passivant has left the vacancy's neighbours, and bonds only to O199. That charge's energies and levels are those of the open vacancy with the passivant beside it. With the passivant: In HSE06 these atoms have left their sites in the clean stack, by up to 2.0 Å: in charge −1, H262. The energies and levels of such a charge include that rearrangement. With the passivant: In HSE06's charge +3 the stack has rebonded well beyond the defect, and an atom over 5 Å away has moved by over 1 Å. Its energy and levels include that rearrangement.", "HSE06": 3.5, "HISS": 4.08, "TASK": 2.91, "r²SCAN": 2.66}], "agreement": {"margin": 0.05, "HISS against HSE06": {"on_each_member's_sign": {"agree": 2, "disagree": 0}, "on_each_pair's_order": {"agree": 0, "disagree": 0, "too_close_to_tell": 1}, "mean_difference": 0.6, "mean_absolute_difference_as_percent_of_the_mean_size": 17.3, "mean_absolute_difference_in_changes_between_members_as_percent_of_their_mean_size": 50.0}, "TASK against HSE06": {"on_each_member's_sign": {"agree": 2, "disagree": 0}, "on_each_pair's_order": {"agree": 1, "disagree": 0}, "mean_difference": -0.585, "mean_absolute_difference_as_percent_of_the_mean_size": 16.9, "mean_absolute_difference_in_changes_between_members_as_percent_of_their_mean_size": 12.5}, "r²SCAN against HSE06": {"on_each_member's_sign": {"agree": 2, "disagree": 0}, "on_each_pair's_order": {"agree": 1, "disagree": 0}, "mean_difference": -0.84, "mean_absolute_difference_as_percent_of_the_mean_size": 24.3, "mean_absolute_difference_in_changes_between_members_as_percent_of_their_mean_size": 0.0}}}, {"quantity": "the level +1/0 with the passivant, in eV over the valence edge of the material that each member names", "methods_and_checks": [{"for": ["0%: a vacancy of O, with orthorhombic HfO₂"], "about": "Plane-wave PAW DFT, with waves that fade out about a cutoff of 510 eV and end at 561, the one k-point (¼, ¼, ¼) and 0.01 eV of Gaussian smearing. The meta-GGA r²SCAN and the screened hybrid HSE06 each relaxed all the atoms, at a fixed lattice. The learned potential PET-MAD proposed the forms. Each defect is in its lowest held charge, and a group such as OH is whole unless a note says otherwise. A layer's band edges are calculated apart, in the same functional on a k-mesh, and lined up by the potential at its inner atoms. They are the bulk material's, and lack a thin layer's confinement, though a monolayer's are those of the lone sheet. A crystal's have r²SCAN's shift from spin–orbit coupling, which nothing else has, and a glass's lie in the tails of its bands. Against 10 measured activation energies of H₂'s reaction with dangling bonds and of the H's loss, with zero-point terms, HSE06 was 0.35 eV off on average (16% of their size). That missed our marks, but beat predicting no change between like cases. The others' mean misses were: HISS 0.36 eV (17%), r²SCAN 0.39 eV (18%). At the Si and Ge of a channel, its barriers counted from H₂ in the gas were on average 0.33 eV too low (21%), and its energies to free an H atom 0.48 eV too high (18%). Some of the measured barriers count from H₂ dissolved in the oxide, which could move that first error by 0.1 eV (6%) either way. Those are all in Si, SiGe, SiC or SiO₂, and no other material's, passivant's or step's energy was checked. r²SCAN's anharmonic X–H stretches were on average 2.6% from 12 measured ones, some of them on free surfaces. That failed our check, as it did no better between like cases than predicting no change. Against 10 measured levels of dangling bonds at Si and SiC under SiO₂, HSE06 was 0.58 eV off on average (28% of the gap). That failed our check, as it did no better between like cases than predicting no change. On Si its +1/0 levels were on average 0.31 eV too low (28%), and its 0/−1 levels 0.13 eV too high (12%). On SiC those of a C adatom over a second-layer C, which may not be the measured centre, were 2.01 eV too high (62%). Against 46 measured levels of main-group defects in bulk crystals, placed in the middle of such stacks' channels, HSE06 gave a value for 43, and was 0.13 eV off on average (7% of the gap). That missed our marks, but beat predicting no change between like cases. Against 24 measured levels of transition metals placed likewise, HSE06 was 0.18 eV off on average (13% of the gap). That passed our check. Against 9 measured levels in insulators, which are less surely assigned, HSE06 gave a value for 7, and was 0.54 eV off on average (8% of the insulator's calculated gap), mostly too low. That missed our marks, but beat predicting no change between like cases. Against 36 measured valence offsets at insulators, HSE06 was 0.73 eV off on average (36% of their size), mostly too low. That missed our marks, but beat predicting no change between like cases. HSE06's isotropic hyperfine couplings were a median of 22% from 9 measured ones. That missed our marks, but beat predicting no change between like cases. For orthorhombic HfO₂(100) on amorphous SiO₂, the HSE06 barrier for holes from orthorhombic HfO₂ into amorphous SiO₂, as a mean over its interfaces, is 0.52 eV (52%) under the median of 2 laboratories' measurements."}, {"for": ["50%: a vacancy of O, with orthorhombic Hf₀.₅Zr₀.₅O₂"], "about": "Plane-wave PAW DFT, with waves that fade out about a cutoff of 510 eV and end at 561, the one k-point (¼, ¼, ¼) and 0.01 eV of Gaussian smearing. The meta-GGA r²SCAN and the screened hybrid HSE06 each relaxed all the atoms, at a fixed lattice. The learned potential PET-MAD proposed the forms. Each defect is in its lowest held charge, and a group such as OH is whole unless a note says otherwise. A layer's band edges are calculated apart, in the same functional on a k-mesh, and lined up by the potential at its inner atoms. They are the bulk material's, and lack a thin layer's confinement, though a monolayer's are those of the lone sheet. A crystal's have r²SCAN's shift from spin–orbit coupling, which nothing else has, and a glass's lie in the tails of its bands. Against 10 measured activation energies of H₂'s reaction with dangling bonds and of the H's loss, with zero-point terms, HSE06 was 0.35 eV off on average (16% of their size). That missed our marks, but beat predicting no change between like cases. The others' mean misses were: HISS 0.36 eV (17%), r²SCAN 0.39 eV (18%). At the Si and Ge of a channel, its barriers counted from H₂ in the gas were on average 0.33 eV too low (21%), and its energies to free an H atom 0.48 eV too high (18%). Some of the measured barriers count from H₂ dissolved in the oxide, which could move that first error by 0.1 eV (6%) either way. Those are all in Si, SiGe, SiC or SiO₂, and no other material's, passivant's or step's energy was checked. r²SCAN's anharmonic X–H stretches were on average 2.6% from 12 measured ones, some of them on free surfaces. That failed our check, as it did no better between like cases than predicting no change. Against 10 measured levels of dangling bonds at Si and SiC under SiO₂, HSE06 was 0.58 eV off on average (28% of the gap). That failed our check, as it did no better between like cases than predicting no change. On Si its +1/0 levels were on average 0.31 eV too low (28%), and its 0/−1 levels 0.13 eV too high (12%). On SiC those of a C adatom over a second-layer C, which may not be the measured centre, were 2.01 eV too high (62%). Against 46 measured levels of main-group defects in bulk crystals, placed in the middle of such stacks' channels, HSE06 gave a value for 43, and was 0.13 eV off on average (7% of the gap). That missed our marks, but beat predicting no change between like cases. Against 24 measured levels of transition metals placed likewise, HSE06 was 0.18 eV off on average (13% of the gap). That passed our check. Against 9 measured levels in insulators, which are less surely assigned, HSE06 gave a value for 7, and was 0.54 eV off on average (8% of the insulator's calculated gap), mostly too low. That missed our marks, but beat predicting no change between like cases. Against 36 measured valence offsets at insulators, HSE06 was 0.73 eV off on average (36% of their size), mostly too low. That missed our marks, but beat predicting no change between like cases. HSE06's isotropic hyperfine couplings were a median of 22% from 9 measured ones. That missed our marks, but beat predicting no change between like cases."}], "members": [{"member": "0%: a vacancy of O, with orthorhombic HfO₂", "note": "In HSE06 these two charges are never the lowest together. In HSE06's charge +3 the passivant has left the vacancy's neighbours, and bonds only to O243. That charge's energies and levels are those of the open vacancy with the passivant beside it. In HSE06's charge +2 the passivant has left the vacancy's neighbours, and bonds only to O225. That charge's energies and levels are those of the open vacancy with the passivant beside it. In HSE06's charge 0 the passivant has left the vacancy's neighbours, and bonds only to O135. That charge's energies and levels are those of the open vacancy with the passivant beside it. Bare: In HSE06 these atoms have left their sites in the clean stack, by up to 1.6 Å: in charge +1, Si169. The energies and levels of such a charge include that rearrangement. With the passivant: In HSE06 these atoms have left their sites in the clean stack, by up to 2.0 Å: in charge −1, H262. The energies and levels of such a charge include that rearrangement.", "HSE06": 4.94, "HISS": 5.73, "TASK": 4.95, "r²SCAN": 4.12}, {"member": "50%: a vacancy of O, with orthorhombic Hf₀.₅Zr₀.₅O₂", "note": "In HSE06 these two charges are never the lowest together. In HSE06's charge +3 the passivant has left the vacancy's neighbours, and bonds only to O199. That charge's energies and levels are those of the open vacancy with the passivant beside it. With the passivant: In HSE06 these atoms have left their sites in the clean stack, by up to 2.0 Å: in charge −1, H262. The energies and levels of such a charge include that rearrangement. With the passivant: In HSE06's charge +3 the stack has rebonded well beyond the defect, and an atom over 5 Å away has moved by over 1 Å. Its energy and levels include that rearrangement.", "HSE06": 4.98, "HISS": 5.59, "TASK": 4.59, "r²SCAN": 4.21}], "agreement": {"margin": 0.05, "HISS against HSE06": {"on_each_member's_sign": {"agree": 2, "disagree": 0}, "on_each_pair's_order": {"agree": 0, "disagree": 0, "too_close_to_tell": 1}, "mean_difference": 0.7, "mean_absolute_difference_as_percent_of_the_mean_size": 14.1, "mean_absolute_difference_in_changes_between_members_as_percent_of_their_mean_size": null}, "TASK against HSE06": {"on_each_member's_sign": {"agree": 2, "disagree": 0}, "on_each_pair's_order": {"agree": 0, "disagree": 0, "too_close_to_tell": 1}, "mean_difference": -0.19, "mean_absolute_difference_as_percent_of_the_mean_size": 4.0, "mean_absolute_difference_in_changes_between_members_as_percent_of_their_mean_size": null}, "r²SCAN against HSE06": {"on_each_member's_sign": {"agree": 2, "disagree": 0}, "on_each_pair's_order": {"agree": 0, "disagree": 0, "too_close_to_tell": 1}, "mean_difference": -0.795, "mean_absolute_difference_as_percent_of_the_mean_size": 16.0, "mean_absolute_difference_in_changes_between_members_as_percent_of_their_mean_size": null}}}, {"quantity": "the level +1/−1 with the passivant, in eV over the valence edge of the material that each member names", "methods_and_checks": [{"for": ["0%: a vacancy of O, with orthorhombic HfO₂"], "about": "Plane-wave PAW DFT, with waves that fade out about a cutoff of 510 eV and end at 561, the one k-point (¼, ¼, ¼) and 0.01 eV of Gaussian smearing. The meta-GGA r²SCAN and the screened hybrid HSE06 each relaxed all the atoms, at a fixed lattice. The learned potential PET-MAD proposed the forms. Each defect is in its lowest held charge, and a group such as OH is whole unless a note says otherwise. A layer's band edges are calculated apart, in the same functional on a k-mesh, and lined up by the potential at its inner atoms. They are the bulk material's, and lack a thin layer's confinement, though a monolayer's are those of the lone sheet. A crystal's have r²SCAN's shift from spin–orbit coupling, which nothing else has, and a glass's lie in the tails of its bands. Against 10 measured activation energies of H₂'s reaction with dangling bonds and of the H's loss, with zero-point terms, HSE06 was 0.35 eV off on average (16% of their size). That missed our marks, but beat predicting no change between like cases. The others' mean misses were: HISS 0.36 eV (17%), r²SCAN 0.39 eV (18%). At the Si and Ge of a channel, its barriers counted from H₂ in the gas were on average 0.33 eV too low (21%), and its energies to free an H atom 0.48 eV too high (18%). Some of the measured barriers count from H₂ dissolved in the oxide, which could move that first error by 0.1 eV (6%) either way. Those are all in Si, SiGe, SiC or SiO₂, and no other material's, passivant's or step's energy was checked. r²SCAN's anharmonic X–H stretches were on average 2.6% from 12 measured ones, some of them on free surfaces. That failed our check, as it did no better between like cases than predicting no change. Against 10 measured levels of dangling bonds at Si and SiC under SiO₂, HSE06 was 0.58 eV off on average (28% of the gap). That failed our check, as it did no better between like cases than predicting no change. On Si its +1/0 levels were on average 0.31 eV too low (28%), and its 0/−1 levels 0.13 eV too high (12%). On SiC those of a C adatom over a second-layer C, which may not be the measured centre, were 2.01 eV too high (62%). Against 46 measured levels of main-group defects in bulk crystals, placed in the middle of such stacks' channels, HSE06 gave a value for 43, and was 0.13 eV off on average (7% of the gap). That missed our marks, but beat predicting no change between like cases. Against 24 measured levels of transition metals placed likewise, HSE06 was 0.18 eV off on average (13% of the gap). That passed our check. Against 9 measured levels in insulators, which are less surely assigned, HSE06 gave a value for 7, and was 0.54 eV off on average (8% of the insulator's calculated gap), mostly too low. That missed our marks, but beat predicting no change between like cases. Against 36 measured valence offsets at insulators, HSE06 was 0.73 eV off on average (36% of their size), mostly too low. That missed our marks, but beat predicting no change between like cases. HSE06's isotropic hyperfine couplings were a median of 22% from 9 measured ones. That missed our marks, but beat predicting no change between like cases. For orthorhombic HfO₂(100) on amorphous SiO₂, the HSE06 barrier for holes from orthorhombic HfO₂ into amorphous SiO₂, as a mean over its interfaces, is 0.52 eV (52%) under the median of 2 laboratories' measurements."}, {"for": ["50%: a vacancy of O, with orthorhombic Hf₀.₅Zr₀.₅O₂"], "about": "Plane-wave PAW DFT, with waves that fade out about a cutoff of 510 eV and end at 561, the one k-point (¼, ¼, ¼) and 0.01 eV of Gaussian smearing. The meta-GGA r²SCAN and the screened hybrid HSE06 each relaxed all the atoms, at a fixed lattice. The learned potential PET-MAD proposed the forms. Each defect is in its lowest held charge, and a group such as OH is whole unless a note says otherwise. A layer's band edges are calculated apart, in the same functional on a k-mesh, and lined up by the potential at its inner atoms. They are the bulk material's, and lack a thin layer's confinement, though a monolayer's are those of the lone sheet. A crystal's have r²SCAN's shift from spin–orbit coupling, which nothing else has, and a glass's lie in the tails of its bands. Against 10 measured activation energies of H₂'s reaction with dangling bonds and of the H's loss, with zero-point terms, HSE06 was 0.35 eV off on average (16% of their size). That missed our marks, but beat predicting no change between like cases. The others' mean misses were: HISS 0.36 eV (17%), r²SCAN 0.39 eV (18%). At the Si and Ge of a channel, its barriers counted from H₂ in the gas were on average 0.33 eV too low (21%), and its energies to free an H atom 0.48 eV too high (18%). Some of the measured barriers count from H₂ dissolved in the oxide, which could move that first error by 0.1 eV (6%) either way. Those are all in Si, SiGe, SiC or SiO₂, and no other material's, passivant's or step's energy was checked. r²SCAN's anharmonic X–H stretches were on average 2.6% from 12 measured ones, some of them on free surfaces. That failed our check, as it did no better between like cases than predicting no change. Against 10 measured levels of dangling bonds at Si and SiC under SiO₂, HSE06 was 0.58 eV off on average (28% of the gap). That failed our check, as it did no better between like cases than predicting no change. On Si its +1/0 levels were on average 0.31 eV too low (28%), and its 0/−1 levels 0.13 eV too high (12%). On SiC those of a C adatom over a second-layer C, which may not be the measured centre, were 2.01 eV too high (62%). Against 46 measured levels of main-group defects in bulk crystals, placed in the middle of such stacks' channels, HSE06 gave a value for 43, and was 0.13 eV off on average (7% of the gap). That missed our marks, but beat predicting no change between like cases. Against 24 measured levels of transition metals placed likewise, HSE06 was 0.18 eV off on average (13% of the gap). That passed our check. Against 9 measured levels in insulators, which are less surely assigned, HSE06 gave a value for 7, and was 0.54 eV off on average (8% of the insulator's calculated gap), mostly too low. That missed our marks, but beat predicting no change between like cases. Against 36 measured valence offsets at insulators, HSE06 was 0.73 eV off on average (36% of their size), mostly too low. That missed our marks, but beat predicting no change between like cases. HSE06's isotropic hyperfine couplings were a median of 22% from 9 measured ones. That missed our marks, but beat predicting no change between like cases."}], "members": [{"member": "0%: a vacancy of O, with orthorhombic HfO₂", "note": "In HSE06's charge +3 the passivant has left the vacancy's neighbours, and bonds only to O243. That charge's energies and levels are those of the open vacancy with the passivant beside it. In HSE06's charge +2 the passivant has left the vacancy's neighbours, and bonds only to O225. That charge's energies and levels are those of the open vacancy with the passivant beside it. In HSE06's charge 0 the passivant has left the vacancy's neighbours, and bonds only to O135. That charge's energies and levels are those of the open vacancy with the passivant beside it. Bare: In HSE06 these atoms have left their sites in the clean stack, by up to 1.6 Å: in charge +1, Si169. The energies and levels of such a charge include that rearrangement. With the passivant: In HSE06 these atoms have left their sites in the clean stack, by up to 2.0 Å: in charge −1, H262. The energies and levels of such a charge include that rearrangement.", "HSE06": 4.22, "HISS": 4.95, "TASK": 3.79, "r²SCAN": 3.37}, {"member": "50%: a vacancy of O, with orthorhombic Hf₀.₅Zr₀.₅O₂", "note": "In HSE06's charge +3 the passivant has left the vacancy's neighbours, and bonds only to O199. That charge's energies and levels are those of the open vacancy with the passivant beside it. With the passivant: In HSE06 these atoms have left their sites in the clean stack, by up to 2.0 Å: in charge −1, H262. The energies and levels of such a charge include that rearrangement. With the passivant: In HSE06's charge +3 the stack has rebonded well beyond the defect, and an atom over 5 Å away has moved by over 1 Å. Its energy and levels include that rearrangement.", "HSE06": 4.27, "HISS": 5.0, "TASK": 3.86, "r²SCAN": 3.45}], "agreement": {"margin": 0.05, "HISS against HSE06": {"on_each_member's_sign": {"agree": 2, "disagree": 0}, "on_each_pair's_order": {"agree": 0, "disagree": 0, "too_close_to_tell": 1}, "mean_difference": 0.73, "mean_absolute_difference_as_percent_of_the_mean_size": 17.2, "mean_absolute_difference_in_changes_between_members_as_percent_of_their_mean_size": null}, "TASK against HSE06": {"on_each_member's_sign": {"agree": 2, "disagree": 0}, "on_each_pair's_order": {"agree": 0, "disagree": 0, "too_close_to_tell": 1}, "mean_difference": -0.42, "mean_absolute_difference_as_percent_of_the_mean_size": 9.9, "mean_absolute_difference_in_changes_between_members_as_percent_of_their_mean_size": null}, "r²SCAN against HSE06": {"on_each_member's_sign": {"agree": 2, "disagree": 0}, "on_each_pair's_order": {"agree": 0, "disagree": 0, "too_close_to_tell": 1}, "mean_difference": -0.835, "mean_absolute_difference_as_percent_of_the_mean_size": 19.7, "mean_absolute_difference_in_changes_between_members_as_percent_of_their_mean_size": null}}}, {"quantity": "the level 0/−1 with the passivant, in eV over the valence edge of the material that each member names", "methods_and_checks": [{"for": ["0%: a vacancy of O, with orthorhombic HfO₂"], "about": "Plane-wave PAW DFT, with waves that fade out about a cutoff of 510 eV and end at 561, the one k-point (¼, ¼, ¼) and 0.01 eV of Gaussian smearing. The meta-GGA r²SCAN and the screened hybrid HSE06 each relaxed all the atoms, at a fixed lattice. The learned potential PET-MAD proposed the forms. Each defect is in its lowest held charge, and a group such as OH is whole unless a note says otherwise. A layer's band edges are calculated apart, in the same functional on a k-mesh, and lined up by the potential at its inner atoms. They are the bulk material's, and lack a thin layer's confinement, though a monolayer's are those of the lone sheet. A crystal's have r²SCAN's shift from spin–orbit coupling, which nothing else has, and a glass's lie in the tails of its bands. Against 10 measured activation energies of H₂'s reaction with dangling bonds and of the H's loss, with zero-point terms, HSE06 was 0.35 eV off on average (16% of their size). That missed our marks, but beat predicting no change between like cases. The others' mean misses were: HISS 0.36 eV (17%), r²SCAN 0.39 eV (18%). At the Si and Ge of a channel, its barriers counted from H₂ in the gas were on average 0.33 eV too low (21%), and its energies to free an H atom 0.48 eV too high (18%). Some of the measured barriers count from H₂ dissolved in the oxide, which could move that first error by 0.1 eV (6%) either way. Those are all in Si, SiGe, SiC or SiO₂, and no other material's, passivant's or step's energy was checked. r²SCAN's anharmonic X–H stretches were on average 2.6% from 12 measured ones, some of them on free surfaces. That failed our check, as it did no better between like cases than predicting no change. Against 10 measured levels of dangling bonds at Si and SiC under SiO₂, HSE06 was 0.58 eV off on average (28% of the gap). That failed our check, as it did no better between like cases than predicting no change. On Si its +1/0 levels were on average 0.31 eV too low (28%), and its 0/−1 levels 0.13 eV too high (12%). On SiC those of a C adatom over a second-layer C, which may not be the measured centre, were 2.01 eV too high (62%). Against 46 measured levels of main-group defects in bulk crystals, placed in the middle of such stacks' channels, HSE06 gave a value for 43, and was 0.13 eV off on average (7% of the gap). That missed our marks, but beat predicting no change between like cases. Against 24 measured levels of transition metals placed likewise, HSE06 was 0.18 eV off on average (13% of the gap). That passed our check. Against 9 measured levels in insulators, which are less surely assigned, HSE06 gave a value for 7, and was 0.54 eV off on average (8% of the insulator's calculated gap), mostly too low. That missed our marks, but beat predicting no change between like cases. Against 36 measured valence offsets at insulators, HSE06 was 0.73 eV off on average (36% of their size), mostly too low. That missed our marks, but beat predicting no change between like cases. HSE06's isotropic hyperfine couplings were a median of 22% from 9 measured ones. That missed our marks, but beat predicting no change between like cases. For orthorhombic HfO₂(100) on amorphous SiO₂, the HSE06 barrier for holes from orthorhombic HfO₂ into amorphous SiO₂, as a mean over its interfaces, is 0.52 eV (52%) under the median of 2 laboratories' measurements."}, {"for": ["50%: a vacancy of O, with orthorhombic Hf₀.₅Zr₀.₅O₂"], "about": "Plane-wave PAW DFT, with waves that fade out about a cutoff of 510 eV and end at 561, the one k-point (¼, ¼, ¼) and 0.01 eV of Gaussian smearing. The meta-GGA r²SCAN and the screened hybrid HSE06 each relaxed all the atoms, at a fixed lattice. The learned potential PET-MAD proposed the forms. Each defect is in its lowest held charge, and a group such as OH is whole unless a note says otherwise. A layer's band edges are calculated apart, in the same functional on a k-mesh, and lined up by the potential at its inner atoms. They are the bulk material's, and lack a thin layer's confinement, though a monolayer's are those of the lone sheet. A crystal's have r²SCAN's shift from spin–orbit coupling, which nothing else has, and a glass's lie in the tails of its bands. Against 10 measured activation energies of H₂'s reaction with dangling bonds and of the H's loss, with zero-point terms, HSE06 was 0.35 eV off on average (16% of their size). That missed our marks, but beat predicting no change between like cases. The others' mean misses were: HISS 0.36 eV (17%), r²SCAN 0.39 eV (18%). At the Si and Ge of a channel, its barriers counted from H₂ in the gas were on average 0.33 eV too low (21%), and its energies to free an H atom 0.48 eV too high (18%). Some of the measured barriers count from H₂ dissolved in the oxide, which could move that first error by 0.1 eV (6%) either way. Those are all in Si, SiGe, SiC or SiO₂, and no other material's, passivant's or step's energy was checked. r²SCAN's anharmonic X–H stretches were on average 2.6% from 12 measured ones, some of them on free surfaces. That failed our check, as it did no better between like cases than predicting no change. Against 10 measured levels of dangling bonds at Si and SiC under SiO₂, HSE06 was 0.58 eV off on average (28% of the gap). That failed our check, as it did no better between like cases than predicting no change. On Si its +1/0 levels were on average 0.31 eV too low (28%), and its 0/−1 levels 0.13 eV too high (12%). On SiC those of a C adatom over a second-layer C, which may not be the measured centre, were 2.01 eV too high (62%). Against 46 measured levels of main-group defects in bulk crystals, placed in the middle of such stacks' channels, HSE06 gave a value for 43, and was 0.13 eV off on average (7% of the gap). That missed our marks, but beat predicting no change between like cases. Against 24 measured levels of transition metals placed likewise, HSE06 was 0.18 eV off on average (13% of the gap). That passed our check. Against 9 measured levels in insulators, which are less surely assigned, HSE06 gave a value for 7, and was 0.54 eV off on average (8% of the insulator's calculated gap), mostly too low. That missed our marks, but beat predicting no change between like cases. Against 36 measured valence offsets at insulators, HSE06 was 0.73 eV off on average (36% of their size), mostly too low. That missed our marks, but beat predicting no change between like cases. HSE06's isotropic hyperfine couplings were a median of 22% from 9 measured ones. That missed our marks, but beat predicting no change between like cases."}], "members": [{"member": "0%: a vacancy of O, with orthorhombic HfO₂", "note": "In HSE06 these two charges are never the lowest together. In HSE06's charge +3 the passivant has left the vacancy's neighbours, and bonds only to O243. That charge's energies and levels are those of the open vacancy with the passivant beside it. In HSE06's charge +2 the passivant has left the vacancy's neighbours, and bonds only to O225. That charge's energies and levels are those of the open vacancy with the passivant beside it. In HSE06's charge 0 the passivant has left the vacancy's neighbours, and bonds only to O135. That charge's energies and levels are those of the open vacancy with the passivant beside it. Bare: In HSE06 these atoms have left their sites in the clean stack, by up to 1.6 Å: in charge +1, Si169. The energies and levels of such a charge include that rearrangement. With the passivant: In HSE06 these atoms have left their sites in the clean stack, by up to 2.0 Å: in charge −1, H262. The energies and levels of such a charge include that rearrangement.", "HSE06": 3.49, "HISS": 4.17, "TASK": 2.63, "r²SCAN": 2.62}, {"member": "50%: a vacancy of O, with orthorhombic Hf₀.₅Zr₀.₅O₂", "note": "In HSE06 these two charges are never the lowest together. In HSE06's charge +3 the passivant has left the vacancy's neighbours, and bonds only to O199. That charge's energies and levels are those of the open vacancy with the passivant beside it. With the passivant: In HSE06 these atoms have left their sites in the clean stack, by up to 2.0 Å: in charge −1, H262. The energies and levels of such a charge include that rearrangement. With the passivant: In HSE06's charge +3 the stack has rebonded well beyond the defect, and an atom over 5 Å away has moved by over 1 Å. Its energy and levels include that rearrangement.", "HSE06": 3.55, "HISS": 4.41, "TASK": 3.13, "r²SCAN": 2.69}], "agreement": {"margin": 0.05, "HISS against HSE06": {"on_each_member's_sign": {"agree": 2, "disagree": 0}, "on_each_pair's_order": {"agree": 1, "disagree": 0}, "mean_difference": 0.77, "mean_absolute_difference_as_percent_of_the_mean_size": 21.9, "mean_absolute_difference_in_changes_between_members_as_percent_of_their_mean_size": 300.0}, "TASK against HSE06": {"on_each_member's_sign": {"agree": 2, "disagree": 0}, "on_each_pair's_order": {"agree": 1, "disagree": 0}, "mean_difference": -0.64, "mean_absolute_difference_as_percent_of_the_mean_size": 18.2, "mean_absolute_difference_in_changes_between_members_as_percent_of_their_mean_size": 733.3}, "r²SCAN against HSE06": {"on_each_member's_sign": {"agree": 2, "disagree": 0}, "on_each_pair's_order": {"agree": 1, "disagree": 0}, "mean_difference": -0.865, "mean_absolute_difference_as_percent_of_the_mean_size": 24.6, "mean_absolute_difference_in_changes_between_members_as_percent_of_their_mean_size": 16.7}}}]}